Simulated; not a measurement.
{"formula": "ScPtAlSi", "space_group": "Cmc2_1", "property": "optical response and colour of a metal", "method": {"name": "r²SCAN", "program": "dft", "known_error": "In our tests on 21 metals, its reflectance near 633 nm missed the measured one by 4 percentage points in the median, but by 19 to 28 in copper, TiN and AuAl₂, and in an earlier test by 38 in VN."}, "notes": ["The spectrum is that of independent particles, without local fields or spin–orbit coupling. The free electrons' damping isn't calculated, but taken as 0.1 eV. The transitions between bands are smeared by 0.1 eV, and their lifetimes, which would smooth peaks and dips, are left out.", "A reflectance is a flat surface's at normal incidence, and the colour is that of its mirror reflection in daylight. They and ε are means over polarisations. The film is free-standing and has that mean ε, and the sunlight is AM1.5G. The sphere is far smaller than the wavelength, and a value for a range is a mean over photon energy.", "The lowest plasmon is taken as the first energy at which ε₁ rises through zero with an ε₂ under 2, or under 5 if that zero is sharp. The strongest peak of energy loss can lie far higher. Over 8 eV ε₁ often grazes zero, so the plasmon can be many eV wide, and another zero could have counted. Its energy hasn't been tested against measurement."], "values": {"unscreened_plasma_energy_of_free_electrons_eV": 3.72, "least_unscreened_plasma_energy_over_polarisations_eV": 3.56, "polarisation_of_plasmon_and_onset": "none, as they are those of the mean ε", "lowest_plasmon_eV": 17.62, "interband_onset_eV": null, "reflectance_percent": {"450 nm": 51, "550 nm": 52, "633 nm": 52, "650 nm": 53}, "permittivity_at_633_nm": {"ε1": 4.9, "ε2": 22}, "interband_ε2": {"0.5 eV": 19, "0.75 eV": 19, "1 eV": 20, "1.25 eV": 24, "1.5 eV": 27, "2 eV": 22, "3 eV": 15, "5 eV": 9.3}, "colour_CIELAB": {"L*": 77, "a*": 0, "b*": 1, "C*": 1}, "sunlight_absorbed_by_an_opaque_piece_percent": 47, "daylight_through_a_10_nm_film_percent": 21, "width_of_hyperbolic_range_eV": 0.0, "absorption_of_a_small_sphere_in_water_um2_per_um3": {"400 to 700 nm": 13, "700 to 1350 nm": 4.2}, "mean_interband_ε2_from_800_to_2500_nm": 22}, "structure": {"cell": {"a": 4.168, "b": 9.676, "c": 6.453}, "sites": [["Sc", "4a", 0, 0.0778, 0], ["Pt", "4a", 0, 0.2074, 0.4951], ["Al", "4a", 0, 0.3746, 0.1937], ["Si", "4a", 0, 0.3673, 0.7932]], "relaxed_in": "r²SCAN", "starting_structure": "a calculated one from the Open Quantum Materials Database"}, "ground_state": {"method": "r²SCAN", "program": "dft", "energy_above_hull_meV_per_atom": 89, "magnetic_order": "none"}, "notes_on_the_results": {"notes": ["The free electrons' plasma energy is 3.72 eV (3.6 along a, 3.8 along b and 3.8 along c). The mean ε₁ first rises through zero at 0.68 eV, but with an ε₂ of 24 that is too damped to count as a plasmon. The lowest zero that is sharp, or has little loss, is the plasmon at 17.62 eV.", "Up to 8 eV, the mean ε₂ of the transitions between bands has a local peak of 27 at 1.5 eV. It is already over 1 at 0.3 eV, the lowest energy that is looked at, so no onset is given. A clear window, in which it stays under 1 just above the plasmon, is looked for only where the plasmon lies under 5 eV.", "At 633 nm, depending on the polarisation, it reflects 48% along a, 55% along b and 54% along c, a contrast of 6 points by the unrounded values.", "The absorption of a small sphere of it in water has no strong, clear peak between 0.5 and 5 eV, but rises to 50 μm² per μm³ by 5 eV. The sphere's plasmon needs ε₁ near −3.5 and a small ε₂.", "From 2.31 eV to 5.97 eV, ε₁ is negative for one polarisation and positive for another, and that is the widest of several such stretches. But to count as hyperbolic it has to be larger in size than ε₂ in both, and no such range is 0.05 eV wide. Within that stretch it comes nearest at 4.96 eV, where ε is 0.03 + 11i along a, 1.9 + 8.3i along b and −2.2 + 8.2i along c."]}, "run_times": {"this_property": ["r²SCAN single point with independent-particle optics (8 atoms, 540 k-points, 270-point k-mesh for the optics, 98 bands, k·p interpolation between the k-points): 2.0 min on 4 vCPUs (Intel Xeon)."]}}